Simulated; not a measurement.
{"formula": "BaMo2TeO9", "space_group": "P2_1", "property": "electric field gradients and quadrupole couplings", "method": {"name": "r²SCAN", "program": "dft", "known_error": "In our tests on 74 crystals, 83 quadrupole couplings of various elements lay typically 10% from the measured ones, and within 25% four times in five, though small ones can be far off."}, "notes": ["The gradients are for atoms at rest. Vzz is the tensor's principal value of largest size. A coupling is the size of eQVzz/h, for the isotope's tabulated quadrupole moment Q (Stone, IAEA, INDC(NDS)-0833, 2021). A site's number counts its element's sites in the structure's order.", "Spin–orbit coupling is left out, which can move the gradients at and beside Te. In our tests it moved some heavy elements' by next to nothing, and Bi's in Bi₂Se₃ by over half.", "The remaining notes are on the crystal's structure and ground state.", "In a wide-gap oxide of Ti, V, Nb, Ta, Mo or W, the gap in r²SCAN is typically 0 to 15% below the measured edge of absorption, by our tests."], "caution": "Some of these results are doubtful; see the notes after them.", "structure": {"cell": {"a": 5.566, "b": 7.488, "c": 8.852, "beta": 90.74}, "sites": [["Ba", "2a", 0.2221, 0, 0.4333], ["Mo", "2a", 0.2759, 0.5273, 0.2719], ["Mo", "2a", 0.2893, 0.7065, 0.8254], ["Te", "2a", 0.1168, 0.2682, 0.9227], ["O", "2a", 0.0029, 0.1492, 0.6947], ["O", "2a", 0.0393, 0.4864, 0.8312], ["O", "2a", 0.0484, 0.3492, 0.1289], ["O", "2a", 0.2103, 0.6868, 0.0578], ["O", "2a", 0.211, 0.7237, 0.6343], ["O", "2a", 0.2737, 0.3727, 0.4183], ["O", "2a", 0.4716, 0.9081, 0.8566], ["O", "2a", 0.4844, 0.0495, 0.171], ["O", "2a", 0.4823, 0.6845, 0.3363]], "relaxed_in": "r²SCAN", "starting_structure": "a measured one from the Crystallography Open Database"}, "values": {"sites": {"Ba": {"Vzz_1e21_V_per_m2": 8.52, "asymmetry": 0.36, "isotope": "137Ba", "quadrupole_coupling_size_MHz": 48.6, "highest_NQR_line_MHz": 24.8}, "Mo1": {"Vzz_1e21_V_per_m2": 6.3, "asymmetry": 0.6, "isotope": "95Mo", "quadrupole_coupling_size_MHz": 3.35, "highest_NQR_line_MHz": 0.947}, "Mo2": {"Vzz_1e21_V_per_m2": 6.69, "asymmetry": 0.89, "isotope": "95Mo", "quadrupole_coupling_size_MHz": 3.56, "highest_NQR_line_MHz": 0.958}, "Te": {"Vzz_1e21_V_per_m2": -48.3, "asymmetry": 0.33}, "O1": {"Vzz_1e21_V_per_m2": -3.14, "asymmetry": 0.37, "Vzz_axis": "at 80° to its shortest bond (to Mo)", "isotope": "17O", "quadrupole_coupling_size_MHz": 1.94, "highest_NQR_line_MHz": 0.568}, "O2": {"Vzz_1e21_V_per_m2": 11.4, "asymmetry": 0.48, "Vzz_axis": "towards a neighbouring Te", "isotope": "17O", "quadrupole_coupling_size_MHz": 7.05, "highest_NQR_line_MHz": 2.03}, "O3": {"Vzz_1e21_V_per_m2": -7.53, "asymmetry": 0.94, "Vzz_axis": "at 89° to its shortest bond (to Te)", "isotope": "17O", "quadrupole_coupling_size_MHz": 4.66, "highest_NQR_line_MHz": 1.24}, "O4": {"Vzz_1e21_V_per_m2": 8.71, "asymmetry": 0.93, "Vzz_axis": "towards a neighbouring Te", "isotope": "17O", "quadrupole_coupling_size_MHz": 5.39, "highest_NQR_line_MHz": 1.44}, "O5": {"Vzz_1e21_V_per_m2": 2.7, "asymmetry": 0.77, "Vzz_axis": "at 60° to its shortest bond (to Mo)", "isotope": "17O", "quadrupole_coupling_size_MHz": 1.67, "highest_NQR_line_MHz": 0.458}, "O6": {"Vzz_1e21_V_per_m2": 2.83, "asymmetry": 0.14, "Vzz_axis": "at 81° to its shortest bond (to Mo)", "isotope": "17O", "quadrupole_coupling_size_MHz": 1.75, "highest_NQR_line_MHz": 0.523}, "O7": {"Vzz_1e21_V_per_m2": 4.85, "asymmetry": 0.37, "Vzz_axis": "at 33° to its shortest bond (to Mo)", "isotope": "17O", "quadrupole_coupling_size_MHz": 3.0, "highest_NQR_line_MHz": 0.878}, "O8": {"Vzz_1e21_V_per_m2": 3.17, "asymmetry": 0.7, "Vzz_axis": "at 71° to its shortest bond (to Mo)", "isotope": "17O", "quadrupole_coupling_size_MHz": 1.96, "highest_NQR_line_MHz": 0.546}, "O9": {"Vzz_1e21_V_per_m2": 2.11, "asymmetry": 0.79, "Vzz_axis": "at 71° to its shortest bond (to Mo)", "isotope": "17O", "quadrupole_coupling_size_MHz": 1.31, "highest_NQR_line_MHz": 0.358}}}, "ground_state": {"method": "r²SCAN", "program": "dft", "energy_above_hull_meV_per_atom": 4, "magnetic_order": "none"}, "notes_on_the_results": {"notes": ["By Löwdin's projections, O2's p orbital along the axis of Vzz holds 1.47 electrons, and the two across it 1.78 each on average; O3's p orbital along the axis of Vzz holds 1.82 electrons, and the two across it 1.62 each on average; O4's p orbital along the axis of Vzz holds 1.52 electrons, and the two across it 1.75 each on average. These counts move charge from anions to cations, so they compare only between sites with like neighbours, and to about 0.03 electron. In our tests such counts followed large changes of a gradient, but not always those of about 10%.", "Where the asymmetry is near 1, Vzz's sign and axis say little."]}, "run_times": {"this_property": ["r²SCAN single point with electric field gradients (26 atoms, 112 k-points): 25 s on 16 vCPUs (AMD EPYC).", "r²SCAN single point (26 atoms, 112 k-points): 32 s on 16 vCPUs (AMD EPYC).", "Together these used 15 vCPU-minutes."]}}